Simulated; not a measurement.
{"title": "SiH₃Cl(g) → SiH₃* + Cl*, at two neighbouring atoms of a step's edge (bare C and bare C) on otherwise H-covered 4H-SiC(0001) with bilayer steps", "sort": "dissociative adsorption", "process": "epitaxy on 4H-SiC from the vapour, or its doping, pretreatment or contamination", "equation": "SiH₃Cl(g) → SiH₃* + Cl*", "surface": "H-covered 4H-SiC(0001) with bilayer steps: the face that ends in Si, with a strip of the top bilayer, four zigzag chains wide, that runs along ⟨11-20⟩ and repeats every eight. The slab is two atomic layers thinner between the strips. The site is at the edge that ends in atoms with one dangling bond each. At the other edge, a top atom of Si is bonded to the lower terrace, and one of C bears two H. The terraces are far narrower than an off-axis wafer's, and only one of the polytype's two sorts of bilayer is on top. Each dangling bond bears H, except at the reacting site. The site is two neighbouring atoms of a step's edge (C and C), which are bare. What it costs to uncover a site isn't counted. In the equation, * marks a group on the surface.", "molecules": ["chlorosilane"], "series": [{"series": "dissociative adsorption, as the face changes (reaction: SiH₃Cl(g) → SiH₃* + Cl*; crystal: 4H-SiC; cover of the other sites: H)", "what_changes": "the face", "here": "(0001) with bilayer steps, at two neighbouring atoms of a step's edge (bare C and bare C)"}, {"series": "dissociative adsorption, as the reaction changes (crystal: 4H-SiC; face: (0001) with bilayer steps; cover of the other sites: H; at two neighbouring atoms of a step's edge (bare C and bare C))", "what_changes": "the reaction", "here": "SiH₃Cl(g) → SiH₃* + Cl*"}, {"series": "dissociative adsorption, as the site changes (reaction: SiH₃Cl(g) → SiH₃* + Cl*; crystal: 4H-SiC; face: (0001) with bilayer steps; cover of the other sites: H)", "what_changes": "the site", "here": "at two neighbouring atoms of a step's edge (bare C and bare C)"}], "method": {"slab": "The slab has 6 atomic layers, and was built at the bulk's r²SCAN+rVV10 lattice constants. Its lowest two layers are held, as is the underside's ending of H. The top's reconstruction and cover were chosen, and weren't tested against others. For this record DFT relaxed all but the 96 held atoms of the slab's 222 (Si₈₀C₈₀H₆₂), in a periodic cell of 12.30 by 21.30 Å at 90° (2.62 nm²) that is 22.5 Å high.", "dft": "Plane-wave PAW DFT in our DFT code, with a cutoff of 510 eV (around which the plane waves fade out), the single k-point (0.25, 0.25), Gaussian smearing of 0.02 eV and a dipole correction. Each gas is one molecule in a box, at the same cutoff. Structures were converged on r²SCAN+rVV10's own forces, to 0.03 eV/Å unless a doubt says otherwise, by our optimiser, in which a learned potential only chooses the next point. Each energy is then a single point with a search for lower electronic states, magnetic ones included. The values in HSE06-D3(BJ), rev-vdW-DF2, RPBE and ωB97M-V are such single points on r²SCAN+rVV10's structures, and not those methods' own minima or saddles. RPBE has no dispersion term, so can put a state that dispersion binds, as it does a large adsorbed molecule, far too high.", "search": "Paths were searched with the potential PET-MAD (PET-MAD-S 1.6, learned from r²SCAN without spin), with D3(BJ) added. From 2 choices of reacting atoms it relaxed 284 poses with the bonds half made, tried to climb from 2 of them to saddles, and drove the bonds from 30 other starts, and found 30 paths, repeats included. One of the lowest paths was then tried in DFT. A path, or another reaction altogether, may exist.", "zero_point_terms": "They are harmonic, from the vibrations of 15 atoms at and around the reacting bonds, with all the others held. Each is for r²SCAN+rVV10's own states, and needn't suit a method whose value is between others.", "warnings": "The optimiser's points go through the program's interface for dynamics, which can warn of a trajectory's energy whenever the search jumps to an unrelated structure. A real change of electronic state at a given structure shows against its single point, and is then listed as a doubt."}, "known_errors": ["This sort of step missed our check against measurements. Against 3 measured activation energies of hydrides' and HCl's sticking on Si(001) and Ge(001), with zero-point terms added and the lowest of our mechanisms for each, r²SCAN+rVV10 was off by 0.33 eV on average (98% of their mean size), and too low in each. On the same structures the error was 0.26 eV (77%) in HSE06-D3(BJ), 0.21 eV (62%) in rev-vdW-DF2, 0.19 eV (57%) in RPBE. An apparent activation energy of sticking is only a rough measure of the saddle's energy from the gas.", "In 94 random steps of this kind, a second search with two to four times the tries found a path more than 0.1 eV lower, or one with no barrier, in 6, where barriers averaged 1.0 eV. Six slower ones hadn't ended, and neither search can find a mechanism that wasn't among its routes.", "On our structures, mostly of non-metals, VASP's single points repeated 133 of r²SCAN+rVV10's barriers to 0.008 eV on average (1% of their mean size), and 159 reaction energies to 0.012 eV (1%). A finer k-mesh moved such values by under 0.01 eV on average (under 1%), and by 0.17 eV at most.", "Energies are electronic ones, extrapolated to no smearing, with no zero-point, thermal or entropy terms and no spin–orbit coupling. They hold for this slab and coverage, and the slab's size wasn't varied for this case."], "reacting_bonds": {"where_the_product's_search_began": "SiH₃ goes to a surface C atom and Cl to the other", "bonds_to_form": ["Si223–C30", "Cl224–C31"], "bonds_to_break": ["Si223–Cl224"]}, "outcome": "No path for this step was found, so the barrier is unknown. One search ended thus: “The path has a hump, at which no saddle was found.” The product is the lowest that a separate search with the potential found, relaxed by DFT.", "values": [{"quantity": "barrier", "definition": "No path was found.", "eV": null}, {"quantity": "adsorption energy", "definition": "The energy of the adsorbed complex less that of the reactants apart. It's negative where the gas binds, before it reacts. Only places near the reacting sites were searched.", "eV": {"r²SCAN+rVV10": -0.24, "HSE06-D3(BJ)": -0.38, "rev-vdW-DF2": -0.26, "RPBE": 0.15, "ωB97M-V": -0.32}, "agreement": "The slab's 4 methods with dispersion agree on the sign, and span 0.14 eV, or 58% of r²SCAN+rVV10's value. RPBE, without dispersion, has the opposite sign to r²SCAN+rVV10.", "zero_point_term_to_add_eV": {"r²SCAN+rVV10": 0.02}}, {"quantity": "reaction energy", "definition": "The energy of the surface after the step less that of the reactants apart. It's negative where the step releases energy.", "eV": {"r²SCAN+rVV10": -1.79, "HSE06-D3(BJ)": -2.29, "rev-vdW-DF2": -2.03, "RPBE": -0.86, "ωB97M-V": -2.38}, "agreement": "The slab's 4 methods with dispersion agree on the sign, and span 0.59 eV, or 33% of r²SCAN+rVV10's value. RPBE, without dispersion, has the same sign as r²SCAN+rVV10.", "zero_point_term_to_add_eV": {"r²SCAN+rVV10": 0.1}}], "states": {"about": "All of these are r²SCAN+rVV10's, unless a key names another method. An atom's number is its place in the cell, and a bonded neighbour is any atom within about 1.3 times the sum of the covalent radii, which at a saddle can be a mere contact. Energies count from the surface before the step, with any arriving gas far away. Stiff vibrations are the harmonic ones above 1300 cm⁻¹, of the atoms around the reacting bonds alone. Bader's charges are left out where their basins were doubtful, and on a slab with covalent bonds between like atoms, where their signs can mislead. Löwdin's are on another scale, and are too positive by the electrons that their orbitals miss, as their mean shows. Atoms' moments are Hirshfeld's. A slab's gap and edges are those of the whole thin slab at its k-points, surface states and underside included, so they aren't the material's own. Those points omit Γ, so they can overstate even the slab's gap, and serve only to compare states. Where a molecule has no bound empty level, its LUMO is a state of its box. The dipole is the whole cell's, and is positive where its positive end is on top.", "in_order": [{"state": "the surface before the step", "is": "a minimum", "stiff_vibrations_per_cm": [2179, 2180, 2191], "bonded_neighbours_Å": {"C30": "Si15 1.84, Si14 1.85, Si46 1.85", "C31": "Si15 1.84, Si16 1.85, Si47 1.85"}, "loewdin_charges_e": {"C30": -0.78, "C31": -0.78, "mean of all atoms": 0.04}, "moments_muB": {"cell": 2.0, "C31": 0.61, "C30": 0.61, "Si15": 0.11}, "gap_eV": {"r²SCAN+rVV10": 1.62, "HSE06-D3(BJ)": 2.3}, "band_edges_from_the_vacuum_eV": {"r²SCAN+rVV10": {"highest_filled": -5.94, "lowest_empty": -4.33}, "HSE06-D3(BJ)": {"highest_filled": -6.32, "lowest_empty": -4.02}}, "dipole_e_Å": -2.42}, {"state": "the arriving gas", "is": "a molecule of SiH₃Cl", "lengths_Å": {"Si223–Cl224": 2.05}, "stiff_vibrations_per_cm": [2246, 2255, 2256], "bonded_neighbours_Å": {"Si223": "H226 1.48, H225 1.48, H227 1.48, Cl224 2.05", "Cl224": "Si223 2.05"}, "loewdin_charges_e": {"Si223": 0.8, "Cl224": -0.26, "mean of all atoms": 0.06}, "homo_lumo_gap_eV": {"r²SCAN+rVV10": 7.31, "HSE06-D3(BJ)": 7.88}}, {"state": "the adsorbed complex", "is": "a minimum off the path, the lowest that was found with the gas whole, which may lie at another site", "energy_eV": -0.24, "lengths_Å": {"Si223–Cl224": 2.05, "Si223–Si15": 3.94, "H226–Si15": 3.13}, "stiff_vibrations_per_cm": [2172, 2178, 2185, 2229, 2248, 2258], "bonded_neighbours_Å": {"Si15": "H207 1.49, C31 1.84, C30 1.84, C27 1.91", "Si223": "H225 1.48, H227 1.48, H226 1.48, Cl224 2.05", "Cl224": "Si223 2.05", "H226": "Si223 1.48"}, "loewdin_charges_e": {"Si15": 0.96, "Si223": 0.78, "Cl224": -0.26, "H226": -0.1, "mean of all atoms": 0.04}, "moments_muB": {"cell": 2.0, "C31": 0.61, "C30": 0.6}, "gap_eV": {"r²SCAN+rVV10": 1.57, "HSE06-D3(BJ)": 2.26}, "dipole_e_Å": -2.36}, {"state": "the surface after the step", "is": "a minimum", "energy_eV": -1.79, "lengths_Å": {"Si223–C30": 1.92, "Cl224–C31": 1.84, "Si223–Cl224": 3.3}, "stiff_vibrations_per_cm": [2168, 2200, 2202, 2208, 2235, 2285], "bonded_neighbours_Å": {"C30": "Si15 1.89, Si14 1.90, Si223 1.92, Si46 1.93", "C31": "Cl224 1.84, Si16 1.88, Si15 1.89, Si47 1.91", "Si223": "H227 1.47, H226 1.48, H225 1.49, C30 1.92", "Cl224": "C31 1.84"}, "loewdin_charges_e": {"C30": -0.99, "C31": -0.71, "Si223": 0.67, "Cl224": -0.03, "mean of all atoms": 0.04}, "gap_eV": {"r²SCAN+rVV10": 3.34, "HSE06-D3(BJ)": 3.96}, "band_edges_from_the_vacuum_eV": {"r²SCAN+rVV10": {"highest_filled": -6.03, "lowest_empty": -2.7}, "HSE06-D3(BJ)": {"highest_filled": -6.42, "lowest_empty": -2.46}}, "dipole_e_Å": -2.5}]}, "structures": {"about": "Positions in Å of the reacting groups and the atoms that hold them, with the vacuum along +z. The slab is periodic in its plane, so two bonded atoms may be printed a cell apart. The minima and saddles are r²SCAN+rVV10's.", "the surface before the step": "Si14 3.06 8.78 12.76; Si15 6.15 8.79 12.77; Si16 9.24 8.78 12.76; C30 4.61 9.50 12.06; C31 7.69 9.50 12.06; Si46 4.61 9.75 10.23; Si47 7.69 9.75 10.23", "the surface after the step": "Si14 3.05 8.73 12.76; Si15 6.12 8.70 12.78; Si16 9.24 8.70 12.77; C30 4.60 9.69 12.24; C31 7.68 9.56 12.16; Si46 4.61 9.78 10.31; Si47 7.69 9.76 10.25; Si223 4.43 11.12 13.52; Cl224 7.71 11.10 13.15; H225 2.99 11.32 13.82; H226 5.05 10.65 14.78; H227 4.97 12.44 13.17"}, "run_times": ["relaxations with the learned potential PET-MAD and D3(BJ) (222 atoms): 36 s on 8 vCPUs (Intel Xeon).", "r²SCAN+rVV10 relaxation in our DFT code, with the learned potential PET-MAD choosing the steps, 8 runs (222 to 227 atoms): 77 to 557 s each on 16 vCPUs (AMD EPYC, Intel Xeon).", "r²SCAN+rVV10 single point in our DFT code, with a search for lower electronic states, 8 runs (222 to 227 atoms): 279 to 552 s each on 16 vCPUs (AMD EPYC, Intel Xeon).", "search for the step's paths with the learned potential PET-MAD and D3(BJ), 2 runs (227 atoms): 1,737 to 2,766 s each on 16 vCPUs (AMD EPYC).", "r²SCAN+rVV10 relaxation of a molecule in our DFT code, with the learned potential PET-MAD choosing the steps (5 atoms): 15 s on 8 vCPUs (AMD EPYC).", "r²SCAN+rVV10 single point of a molecule in our DFT code, with a search for lower electronic states (5 atoms): 17 s on 8 vCPUs (AMD EPYC).", "r²SCAN+rVV10 search for saddles and their ends in our DFT code, with the learned potential PET-MAD choosing the steps, 2 runs (227 atoms): 21,706 to 28,991 s each on 16 vCPUs (AMD EPYC, Intel Xeon).", "search for the lowest product with the learned potential PET-MAD and D3(BJ) (227 atoms): 536 s on 16 vCPUs (AMD EPYC).", "rev-vdW-DF2 single point of a molecule in our DFT code, with a search for lower electronic states (5 atoms): 19 s on 8 vCPUs (AMD EPYC).", "RPBE single point of a molecule in our DFT code, with a search for lower electronic states (5 atoms): 10 s on 8 vCPUs (AMD EPYC).", "HSE06-D3(BJ) single point of a molecule in our DFT code, with a search for lower electronic states (5 atoms): 18 s on 8 vCPUs (AMD EPYC).", "ωB97M-V single point of a molecule in our DFT code, with a search for lower electronic states (5 atoms): 72 s on 8 vCPUs (AMD EPYC).", "rev-vdW-DF2 single point in our DFT code, with a search for lower electronic states, 4 runs (222 to 227 atoms): 195 to 609 s each on 16 vCPUs (AMD EPYC, Intel Xeon).", "RPBE single point in our DFT code, with a search for lower electronic states, 4 runs (222 to 227 atoms): 112 to 178 s each on 16 vCPUs (AMD EPYC, Intel Xeon).", "HSE06-D3(BJ) single point in our DFT code, with a search for lower electronic states (222 atoms): 53 s on one H200.", "ωB97M-V single point in our DFT code, with a search for lower electronic states (222 atoms): 100 s on one H200.", "HSE06-D3(BJ) single point in our DFT code, with a search for lower electronic states, 2 runs (227 atoms): 1,087 to 2,821 s each on 16 vCPUs (Intel Xeon).", "a run of our DFT code that needed more memory, 2 runs (227 atoms): 2,011 to 2,903 s each on 16 vCPUs (Intel Xeon).", "ωB97M-V single point in our DFT code, with a search for lower electronic states, 2 runs (227 atoms): 2,232 to 2,897 s each on 32 vCPUs (Intel Xeon).", "r²SCAN+rVV10 force constants by finite differences in our DFT code, 4 runs (222 to 227 atoms): 1,805 to 3,854 s each on 16 vCPUs (AMD EPYC, Intel Xeon).", "r²SCAN+rVV10 force constants by finite differences in our DFT code (5 atoms): 81 s on 8 vCPUs (AMD EPYC).", "HSE06-D3(BJ) single point in our DFT code, with a search for lower electronic states (227 atoms): 27 s on one H100.", "ωB97M-V single point in our DFT code, with a search for lower electronic states (227 atoms): 106 s on one H100."]}